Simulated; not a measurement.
{"formula": "Ti2NiOsSb2", "space_group": "I-42d", "property": "Mössbauer parameters", "of": {"nucleus": "121Sb"}, "method": {"name": "r²SCAN", "program": "dft", "known_error": "In our tests its isomer shifts missed 16 measured ones by 0.5 mm/s on average, and its quadrupole couplings missed 83 measured ones of various elements, three of them Sb's, by 10% in the median."}, "notes": ["The parameters are for atoms at rest. Velocities are for the γ ray of 37.13 keV. The coupling is eQVzz, for the ground level's tabulated quadrupole moment Q of −543 mb (Stone, IAEA, INDC(NDS)-0833, 2021).", "The isomer shift is against InSb, from the density at the nucleus by a straight line that is fitted to the measured shifts of 16 sites. In our tests that line put InSb itself at +0.47 mm/s, and not at zero. How well it ranks similar crystals hasn't been tested.", "Spin–orbit coupling is left out, which can move the gradients at and beside Os and Sb. In our tests it moved some heavy elements' by next to nothing, and Bi's in Bi₂Se₃ by over half."], "caution": "The crystal's structure or ground state is in some doubt; see the notes after the results.", "values": {"sites": {"Sb": {"isomer_shift_mm_per_s": 2.87, "quadrupole_coupling_mm_per_s": -1.19, "Vzz_1e21_V_per_m2": 2.72, "asymmetry": 0.63, "Vzz_axis": "at 34° to its shortest bond (to Ni)"}}}, "structure": {"cell": {"a": 6.041, "c": 12.05}, "sites": [["Ti", "8d", 0.2536, 0.25, 0.125], ["Ni", "4a", 0, 0, 0], ["Os", "4b", 0, 0, 0.5], ["Sb", "8d", 0.7634, 0.25, 0.125]], "relaxed_in": "r²SCAN", "starting_structure": "a calculated one from the Open Quantum Materials Database"}, "ground_state": {"method": "r²SCAN", "program": "dft", "energy_above_hull_meV_per_atom": 0, "magnetic_order": "none"}, "notes_on_the_results": {"notes": ["By Löwdin's projections, Sb's valence shell holds 1.55 s and 3.78 p electrons, of which the p orbital along the axis of Vzz holds 1.27 electrons, and the two across it 1.25 each on average. These counts move charge from anions to cations, so they compare only between sites with like neighbours, and to about 0.03 electron. In our tests an imbalance of under 0.2 electron followed the gradient poorly. In a few test crystals an s electron was worth about −19 mm/s of shift, and a p electron +1.", "The remaining notes are on the crystal's structure and ground state.", "Without spin–orbit coupling, a narrow gap in r²SCAN of a compound of Sb, Te, Hg or Tl can be too wide as well as too narrow."]}, "run_times": {"this_property": ["r²SCAN single point with electric field gradients (12 atoms, 200 k-points): 37 s on 4 vCPUs (Intel Xeon).", "r²SCAN single point (12 atoms, 200 k-points): 49 s on 4 vCPUs (Intel Xeon).", "Together these used 5.7 vCPU-minutes."]}}